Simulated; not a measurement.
{"formula": "La2Ir9B6", "space_group": "P6/mmm", "property": "electric field gradients and quadrupole couplings", "method": {"name": "r²SCAN", "program": "dft", "known_error": "These runs use's own PAW data, which differ from the ground state's."}, "notes": ["The gradients are for atoms at rest. Vzz is the tensor's principal value of largest size. A coupling is the size of eQVzz/h, for the isotope's tabulated quadrupole moment Q (Stone, IAEA, INDC(NDS)-0833, 2021). A site's number counts its element's sites in the structure's order.", "Spin–orbit coupling is left out, which can move the gradients at and beside Ir. In our tests it moved some heavy elements' by next to nothing, and Bi's in Bi₂Se₃ by over half."], "caution": "Some of these results are doubtful; see the notes after them.", "values": {"sites": {"La": {"Vzz_1e21_V_per_m2": 20.7, "asymmetry": 0.0, "isotope": "139La", "quadrupole_coupling_size_MHz": 103, "highest_NQR_line_MHz": 22.1}, "Ir1": {"Vzz_1e21_V_per_m2": -8.25, "asymmetry": 0.97, "Vzz_axis": "along c", "isotope": "191Ir", "quadrupole_coupling_size_MHz": 163, "highest_NQR_line_MHz": 93.3}, "Ir2": {"Vzz_1e21_V_per_m2": 17.6, "asymmetry": 0.86, "Vzz_axis": "at right angles to c", "isotope": "191Ir", "quadrupole_coupling_size_MHz": 348, "highest_NQR_line_MHz": 194}, "B1": {"Vzz_1e21_V_per_m2": 0.23, "asymmetry": 0.0, "isotope": "11B", "quadrupole_coupling_size_MHz": 0.227, "highest_NQR_line_MHz": 0.114}, "B2": {"Vzz_1e21_V_per_m2": 0.3, "asymmetry": 0.0, "isotope": "11B", "quadrupole_coupling_size_MHz": 0.292, "highest_NQR_line_MHz": 0.146}}}, "structure": {"cell": {"a": 5.692, "c": 8.584}, "sites": [["La", "2e", 0, 0, 0.2054], ["Ir", "3f", 0.5, 0, 0], ["Ir", "6i", 0.5, 0, 0.3372], ["B", "2d", "1/3", "2/3", 0.5], ["B", "4h", "1/3", "2/3", 0.1672]], "relaxed_in": "r²SCAN", "starting_structure": "a calculated one from the Alexandria database"}, "ground_state": {"method": "r²SCAN", "program": "dft", "energy_above_hull_meV_per_atom": 0, "magnetic_order": "none"}, "notes_on_the_results": {"notes": ["By Löwdin's projections in the DFT code, Ir1's d orbitals hold 7.85 electrons, and dxy + dx²−y² − (dxz + dyz)/2 − dz² is +0.14, with z along the axis of Vzz; Ir2's d orbitals hold 7.87 electrons, and dxy + dx²−y² − (dxz + dyz)/2 − dz² is −0.47, with z along the axis of Vzz. These counts move charge from anions to cations, so they compare only between sites with like neighbours, and to about 0.03 electron. A positive imbalance makes Vzz more positive, but uneven p orbitals, which aren't counted, often outweigh it.", "The gradient at Ir1 and Ir2 is less sure than the known error says.", "At La, B1 and B2, a coarser mesh of k-points may change the gradient by up to a quarter, or by 0.04 × 10²¹ V/m² where it is small.", "Where the asymmetry is near 1, Vzz's sign and axis say little."]}, "run_times": {"this_property": ["r²SCAN single point with electric field gradients (17 atoms, 968 k-points): 71 s on 4 vCPUs (Intel Xeon).", "r²SCAN single point with electric field gradients on a coarser k-mesh as a check (17 atoms, 486 k-points): 28 s on 4 vCPUs (Intel Xeon).", "r²SCAN single point (17 atoms, 486 k-points): 34 s on 4 vCPUs (AMD EPYC).", "Together these used 8.9 vCPU-minutes."]}}